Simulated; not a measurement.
{"formula": "RbBaUSe4", "space_group": "I4mm", "property": "Bader charges", "method": {"name": "r²SCAN+rVV10, with Bader's analysis of the density", "program": "our DFT code", "known_error": "In our tests on over 100 crystals, our DFT code's and VASP's mean charges of an element differed by 0.01 e in the median, and by about 0.3 e at most, in perchlorates, where our DFT code's match a calculation with all the electrons."}, "notes": ["A Bader charge is not an oxidation state: in a salt it's usually smaller, and in an alloy it also counts how the atoms share the space.", "Our own script averages the atoms' charges, and gives any maximum of the density on a bond between two like atoms of a non-metal or metalloid to those atoms.", "The values leave out spin–orbit coupling.", "The remaining notes are on the crystal's structure and ground state.", "A partly filled 5f shell has several states in r²SCAN, and a calculation can end in one that is up to 0.1 eV per atom above the lowest, with another gap and another ranking of the magnetic orders.", "The ground state's moments on uranium are the spins alone, without the orbital moments that spin–orbit coupling brings. The real moments on uranium, and their order, may be quite different, or they may vanish.", "r²SCAN puts the filled 5f levels of uranium too high and the empty ones too low, so the real gap may be much wider than r²SCAN's.", "With spin–orbit coupling a gap in r²SCAN+rVV10 is usually too narrow, so it needn't be nearer the real one than the gap without.", "r²SCAN+rVV10 can choose the wrong magnetic order, or give one to a crystal that really has none."], "values": {"mean_charges_e": {"Rb": 0.82, "Ba": 1.53, "U": 1.97, "Se": -1.08}, "mean_basin_volumes_Å3": {"Rb": 29.3, "Ba": 31.2, "U": 19.0, "Se": 40.2}}, "structure": {"cell": {"a": 5.409, "c": 16.51}, "sites": [["Rb", "2a", 0, 0, 0], ["Ba", "2a", 0, 0, 0.281], ["U", "2a", 0, 0, 0.6383], ["Se", "2a", 0, 0, 0.4773], ["Se", "2a", 0, 0, 0.802], ["Se", "4b", 0, 0.5, 0.1471]], "relaxed_in": "r²SCAN+rVV10", "starting_structure": "a calculated one from the Alexandria database"}, "ground_state": {"method": "r²SCAN+rVV10", "program": "our DFT code", "energy_above_hull_meV_per_atom": 39, "magnetic_order": "antiferromagnetic"}, "run_times": {"this_property": ["Our DFT code, r²SCAN+rVV10 single point with Bader charges (14 atoms, 128 k-points, spin-polarised): 72 s on 16 vCPUs (Intel Xeon)."]}}